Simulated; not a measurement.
{"formula": "PtBi2", "space_group": "Pa-3", "property": "relaxed structure and formation energy", "method": {"name": "r²SCAN+rVV10", "program": "dft", "known_error": "On compounds with a large volume per atom in our tests, it missed measured formation enthalpies by 0.06 eV per atom and volumes by 1.7% on average."}, "notes": ["A learned potential took the relaxation's first steps, and DFT finished it. No distortion of lower symmetry was looked for, except any that an order of spins or orbitals brings, so the crystal may be unstable against one.", "The hull is built from a list of measured and predicted phases of these elements, in the same method. Most of those were relaxed by a learned potential and then loosely by DFT, which in a few left the potential's cell as it was.", "In our tests the cohesive energies of 22 transition metals missed by 0.4 eV per atom on average, and a compound carries its elements' errors in proportion.", "Without spin–orbit coupling, which lowers free atoms of Tl, Pb, Bi and Po, the cohesive energy is too high.", "The states at the Fermi level are averaged over about 0.1 eV.", "The formation energy is relative to fcc Pt and rhombohedral Bi.", "A real form can lie above another if it is made at high pressure or temperature. DFT can also misrank two forms, as r²SCAN puts rutile above anatase, and hcp Co above bcc."], "structure": {"cell": {"a": 6.734}, "sites": [["Pt", "4a", 0, 0, 0], ["Bi", "8c", 0.3708, 0.3708, 0.3708]], "relaxed_in": "r²SCAN+rVV10", "before_relaxation": {"source": "a measured one from the Crystallography Open Database", "space_group": "Pa-3", "cell": {"a": 6.701}, "sites": [["Pt", "4a", 0, 0, 0], ["Bi", "8c", 0.371, 0.371, 0.371]]}}, "values": {"formation_energy_eV_per_atom": -0.268, "energy_above_hull_meV_per_atom": 7, "cohesive_energy_eV_per_atom": 4.01, "band_gap_eV": 0.0, "states_at_fermi_level_per_eV_per_atom": 0.27, "unenhanced_sommerfeld_coefficient_mJ_per_K2_per_mol_of_atoms": 0.63, "density_g_per_cm3": 13.34, "volume_Å3_per_atom": 25.45, "magnetic_order": "none", "formation_energy_with_spin_orbit_eV_per_atom": -0.19, "band_gap_with_spin_orbit_eV": 0.0, "states_at_fermi_level_with_spin_orbit_per_eV_per_atom": 0.19, "dimensions_of_bonding": 3, "is_polar": false, "nearest_neighbours_Å": {"Pt–Bi": 2.78}, "neighbours": {"Pt": "6 Bi at 2.78 Å [octahedron, angles 84 to 96°]", "Bi": "3 Pt at 2.78 Å and 1 Bi at 3.01 Å"}, "lowest_mixture_of_other_formulas": [{"formula": "Pt2Bi5", "space_group": "C2/c", "share_of_atoms": 0.667, "formation_energy_eV_per_atom": -0.182, "structure_is_from": "Alexandria"}, {"formula": "Pt3Bi4", "space_group": "C2/m", "share_of_atoms": 0.333, "formation_energy_eV_per_atom": -0.245, "structure_is_from": "Alexandria"}], "energy_above_that_mixture_meV_per_atom": -64}, "measured": ["Measured at an unlisted temperature: a = 6.701 Å (Zeitschrift für anorganische und allgemeine Chemie, 1994; COD 9012345). The relaxed volume is 1.5% larger. In the measured cell, the relaxed fractional coordinates put every atom within 0.01 Å of its measured place.", "The measured hardness is 4.29 GPa, a Vickers hardness, under 25 g, the lowest measured, by micro-indentation, on a synthetic sample (Cabri and Harris, Mineralogical Magazine, 1972).", "The measured Debye temperature is 199 K, from the heat capacity's T³ term, on a single crystal (Correa et al., arXiv:2204.02327, 2022).", "The measured resistivity is 40 μΩ cm, at 300 K, by electrical transport measurements, on a single crystal (Gao et al., arXiv:1609.02626, 2016).", "The measured Sommerfeld coefficient is 2 mJ/K² per mole of formula units, by relaxation calorimetry, on a single crystal (Correa et al., arXiv:2204.02327, 2022).", "Measured: Sommerfeld coefficient 0.667 mJ/(K² mol of atoms) (by relaxation calorimetry, on a single crystal).", "Measured: band gap 0 eV (β, a metal, no gap).", "Measured: density 13.526 g/cm³ (pyrite, 298 K).", "Measured: volume 25.08 Å³/atom (diffraction).", "Measured: volume 25.09 Å³/atom (diffraction)."], "notes_on_the_results": {"notes": ["The values with spin–orbit coupling rest on a further run, with no atom moved. All the others leave it out. In our tests on four compounds of Pb, formation energies lay 0.12 eV per atom below measured enthalpies on average without the coupling, and 0.03 below with it. The coupling's change in the states at the Fermi level is only rough, above all near a band's edge, since its tetrahedra aren't corrected for the bands' curvature.", "The crystal lies 7 meV per atom above another structure of this formula, one from the Materials Project in space group Pbca. That structure has a formation energy of −0.274 eV per atom and 25.9 Å³ per atom, and is listed with 24 atoms in its primitive cell. On its own mesh of k-points, that structure's gap is zero in r²SCAN+rVV10. The Materials Project or the COD lists a sample in that space group.", "The relaxed crystal is itself among the listed phases, one from the Materials Project, and the Materials Project or the COD lists a sample in its space group.", "No lower state came from starting with parallel spins.", "It has no gap, as the valence and conduction bands overlap, by at least 0.64 eV.", "With spin–orbit coupling it has no gap, as the valence and conduction bands overlap by at least 0.37 eV. Without it there is none, as they overlap by at least 0.64 eV. The two overlaps come from different k-points, so a change in them needn't all be the coupling's."]}, "run_times": {"relaxation_and_ground_state": ["r²SCAN+rVV10 single point, 4 runs (12 atoms): from 7 s (108 k-points, light settings) to 44 s (108 k-points, spin-polarised, light settings) on 4 vCPUs, summing to 1.9 min.", "r²SCAN+rVV10 single point (12 atoms, 432 k-points): 14 s on 16 vCPUs (AMD EPYC).", "r²SCAN+rVV10 relaxation (12 atoms, 128 k-points, 5 steps): 53 s on 16 vCPUs (AMD EPYC).", "r²SCAN+rVV10 single point with band energies, 2 runs (12 atoms, 128 k-points): 11 s (bands at 58 k-points) and 14 s (bands at 165 k-points) on 16 vCPUs (AMD EPYC).", "r²SCAN+rVV10 single point with band energies, 2 runs (12 atoms, 128 k-points, bands at 27 k-points): 17 to 18 s each on 4 vCPUs (AMD EPYC).", "r²SCAN+rVV10 single point with density of states (12 atoms, 54 k-points, 432-point k-mesh for the density of states): 13 s on 4 vCPUs (AMD EPYC).", "r²SCAN+rVV10+SOC single point with density of states (12 atoms, 54 k-points, 432-point k-mesh for the density of states): 60 s on 16 vCPUs (AMD EPYC).", "r²SCAN+rVV10+SOC single point with band energies (12 atoms, 54 k-points, bands at 10 k-points): 37 s on 16 vCPUs (AMD EPYC).", "Together these used 61 vCPU-minutes."]}}